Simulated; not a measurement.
{"formula": "Bi3B5O12", "space_group": "Pnma", "property": "point defect", "of": {"defect": "Cl on O's site", "site": ["O", "4c", 0.3399, 0.25, 0.1476]}, "method": {"name": "HSE06 supercell at one k-point, with the atoms held where r²SCAN+rVV10 left them after a search in PBEsol, and corrected for its size", "program": "VASP 6.6.1, with our DFT code for the band gap and the permittivities, and pydefect 0.10.1 for the correction"}, "notes": ["Only the nearest neighbours are listed, so longer bonds may be left out.", "In such a compound of Bi, HSE06's gap may be too wide as well as too narrow, and the levels' depths err with it.", "The remaining notes are on the crystal's structure and ground state.", "Without spin–orbit coupling, a wide gap in r²SCAN+rVV10 of an oxide of Bi is typically within about 10% of the measured edge of absorption.", "With spin–orbit coupling a gap in r²SCAN+rVV10 is usually too narrow, so it needn't be nearer the real one than the gap without."], "caution": "The crystal's structure or ground state is in some doubt; see the notes after the results.", "structure": {"cell": {"a": 6.524, "b": 7.714, "c": 18.446}, "sites": [["Bi", "4c", 0.0374, 0.25, 0.1857], ["Bi", "8d", 0.0136, 0.5149, 0.5968], ["B", "4c", 0.2043, 0.25, 0.9888], ["B", "4c", 0.3315, 0.25, 0.4812], ["B", "4c", 0.4352, 0.25, 0.6109], ["B", "8d", 0.1285, 0.5954, 0.2313], ["O", "4c", 0.0291, 0.25, 0.0405], ["O", "4c", 0.1378, 0.25, 0.9141], ["O", "4c", 0.1849, 0.25, 0.4265], ["O", "4c", 0.276, 0.25, 0.5532], ["O", "4c", 0.3399, 0.25, 0.1476], ["O", "4c", 0.3789, 0.25, 0.7692], ["O", "8d", 0.1126, 0.5932, 0.1569], ["O", "8d", 0.1488, 0.057, 0.2666], ["O", "8d", 0.1739, 0.5914, 0.5011]], "relaxed_in": "r²SCAN+rVV10", "starting_structure": "a calculated one from the Materials Project"}, "values": {"host_band_gap_eV": 4.7, "stable_charges": [1, -1], "further_charges_may_be_stable": true, "transition_levels": [{"charges": "+1/-1", "above_valence_band_eV": 3.85, "below_conduction_band_eV": 0.84}]}, "ground_state": {"method": "r²SCAN+rVV10", "program": "our DFT code", "energy_above_hull_meV_per_atom": 16, "magnetic_order": "none"}, "notes_on_the_results": {"notes": ["Charges from +1 to −1 were calculated, in a supercell of 160 atoms whose images lie 10.1 Å apart. There, at one mean-value k-point, away from Γ, VASP relaxed 13 defect structures with PBEsol, and then, with r²SCAN+rVV10, the best at each charge that the defect held. A relaxation stops, often at its first step in the second functional, once it is predicted to gain under 4 meV more in the first or 8 meV in the second, and that gain is counted. One that runs out of steps may have up to 50 meV left. The size correction (after Kumagai and Oba) uses a static permittivity of 9.3 to 16.3 by axis. Of three sites it is on the one that is lowest at a charge of +1, by 2.21 and 2.84 eV in PBEsol. Its other charges were started only there, and on another site its levels may differ. Of the nine sites that O has, only three were calculated.", "VASP then ran HSE06 on four of the defect's structures and on the perfect cell, with the atoms held. Those are the states that were stable in r²SCAN or might become so, and the hybrid hasn't tested any other charge. The valence-band top is the perfect cell's highest level, moved by r²SCAN's step from its k-point to the true top, and the gap of 4.7 eV is HSE06's by our DFT code. These values leave out spin–orbit coupling, which narrows the ground state's gap by 0.42 eV.", "As the Fermi level rises through the gap, the defect's charge goes from +1 to −1. (+1/−1) lies 3.85 eV above the valence-band top and 0.84 eV below the conduction-band bottom. It takes more than one electron at once, but there the charge 0 lies 0.08 eV higher, so near that a negative U isn't shown.", "Counting from the valence-band top, the study from r²SCAN+rVV10's energies, in the same gap, has (+1/0) at 3.51 eV; (0/−1) unsettled at 4.11 eV. That study's energy at a charge of 0 isn't plain r²SCAN's, whose self-interaction tends to spread a carrier. The trapped electron's energy is taken from its orbital, as calculated in the same structure without that carrier.", "At a charge of +1, it has 4 Bi at 2.70 to 3.08 Å and 8 O at 2.92 to 3.07 Å, where O had 3 Bi at 2.09 to 2.25 Å and 8 O at 2.63 to 3.04 Å, and lies 0.3 Å off the site, and one Bi atom has moved 0.9 Å away from the defect's site. At a charge of −1, it has 3 Bi at 2.68 to 2.94 Å and 8 O at 2.90 to 3.02 Å, where O had 3 Bi at 2.09 to 2.25 Å and 8 O at 2.63 to 3.04 Å, and lies 0.4 Å off the site, and 2 Bi atoms have moved 0.9 to 1.2 Å away from the defect's site.", "With self-interaction taken out, the study in r²SCAN traps an electron 1.19 eV from the conduction-band bottom, at a charge of 0. Methods can differ by half an eV or more on such a carrier, even on one structure.", "The remaining notes are on the crystal's structure and ground state.", "The ground state's band edges weren't searched for again with spin–orbit coupling, so its gap with that may be too wide."], "on_the_method": {"known_error": "Twenty donors' levels were 0.13 eV from measured ones on average, but the eight deeper than 0.1 eV were 0.3 off and the worst 1.2."}}, "run_times": {"this_property": ["Our DFT code, r²SCAN single point, 2 runs (80 atoms): 17 s (12 k-points) and 36 s (48 k-points) on 16 vCPUs (AMD EPYC).", "Our DFT code, r²SCAN single point with band energies, 3 runs (80 atoms, 12 k-points): from 23 s (bands at 7 k-points) to 51 s (bands at 22 k-points) on 16 vCPUs, summing to 1.7 min.", "Our DFT code, HSE06 single point with band energies (80 atoms, 9 k-points, bands at 5 k-points): 8.7 min on 32 vCPUs (AMD EPYC).", "Our DFT code, r²SCAN single point with band energies (80 atoms, 30 k-points, bands at 4 k-points): 28 s on 16 vCPUs (Intel Xeon Platinum 8375C).", "Our DFT code, r²SCAN DFPT Γ-point phonons, permittivity and Born charges with their ground state (80 atoms, 12 k-points, further k-points of its own for the field's response): 4.8 min on 16 vCPUs (AMD EPYC).", "pydefect, finite-size charge corrections, 22 runs: 2 to 10 s each on 4 vCPUs, summing to 88 s.", "Its runs, timed or not, include those on the perfect crystal, and the semilocal search for the defect's structures."]}}